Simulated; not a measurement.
{"formula": "Zr4Co3In16", "space_group": "P4/mmm", "property": "Bader charges", "method": {"name": "r²SCAN, with Bader's analysis of the density", "program": "our DFT code", "known_error": "In our tests on over 100 crystals, our DFT code's and VASP's mean charges of an element differed by 0.01 e in the median, and by about 0.3 e at most, in perchlorates, where our DFT code's match a calculation with all the electrons."}, "notes": ["Sites are numbered by element in the order of the structure's list, and are given only where an element's atoms differ by 0.05 e or more.", "A Bader charge is not an oxidation state: in a salt it's usually smaller, and in an alloy it also counts how the atoms share the space.", "Our own script averages the atoms' charges, and gives any maximum of the density on a bond between two like atoms of a non-metal or metalloid to those atoms.", "Electrons between the atoms, as in an electride, count as an atom's unless the density has a maximum there.", "The remaining notes are on the crystal's structure and ground state.", "r²SCAN puts the magnetic metals Cr, Fe and Co too low in energy beside many of their compounds, so one that has been made can seem unstable, most of all where that element is among its competing phases."], "structure": {"cell": {"a": 6.386, "c": 11.832}, "sites": [["Zr", "4i", 0, 0.5, 0.1963], ["Co", "1a", 0, 0, 0], ["Co", "2e", 0, 0.5, 0.5], ["In", "2g", 0, 0, 0.2088], ["In", "2h", 0.5, 0.5, 0.1958], ["In", "4j", 0.2707, 0.2707, 0], ["In", "8r", 0.2516, 0.2516, 0.3791]], "relaxed_in": "r²SCAN", "starting_structure": "a guess, made by putting other elements into a known structure and scaling its cell"}, "values": {"mean_charges_e": {"Zr": 1.21, "Co": -0.49, "In": -0.21}, "charges_of_unlike_sites_e": {"Co1": -0.52, "Co2": -0.47, "In1": -0.34, "In2": -0.43, "In3": -0.3, "In4": -0.08}, "mean_basin_volumes_Å3": {"Zr": 18.0, "Co": 14.9, "In": 22.9}}, "ground_state": {"method": "r²SCAN", "program": "our DFT code", "energy_above_hull_meV_per_atom": 124, "magnetic_order": "none"}, "run_times": {"this_property": ["Our DFT code, r²SCAN single point with Bader charges (23 atoms, 192 k-points): 45 s on 16 vCPUs (Intel Xeon)."]}}